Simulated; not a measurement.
{"material": "amorphous B₆₃H₁₈N₁₂C₇ at 1.759 g/cm³", "family": "covalent amorphous films", "design": {"base": "B", "second": "H", "second_percent": 18, "third": "N", "third_percent": 12, "fourth": "C", "fourth_percent": 7, "packing": 69}, "nominal_atomic_percent": {"B": 63.0, "C": 7.0, "H": 18.0, "N": 12.0}, "method": "One cell of this glass, which learned potentials quenched from the melt and DFT then relaxed. One cell's values scatter about the glass's. Springs hindered gas molecules from forming while it was hot, and where there is Si they also hinder any O from bonding to C or H. The density is an input. So fast a quench leaves far more dangling bonds than a real film has, and the composition may really crystallise or unmix. VASP then calculated the cells in r²SCAN+rVV10 at one k-point, without spin. A cell counts as relaxed if no force is over 0.15 eV/Å. A learned potential proposes how the ions follow a strain or a field, and directions in which it slides are pinned. That can leave one cell's modulus a fifth too high. The moduli are Voigt's averages, an upper bound. Neighbours are counted within 0.4 Å of the sum of their covalent radii but not across four-membered rings, and their means are over the atoms other than hydrogen. The mean bond length averages each kind of bond's median, and leaves out bonds to hydrogen. The formation energy is from the elements' crystals and molecules, whose runs had their own cutoff and k-meshes, with no correction. The electrons' responses are plain r²SCAN's. The spectrum is of independent electrons on a finer mesh, with the empty bands raised by HSE06's shift. The index is at 633 nm, from ε∞ in a finite field, with that spectrum's dispersion. A defect's absorption can pull a cell's index below √ε∞.", "check_against_measurements": {"summary": "Against measurements on deposited films, at their measured densities, this method's mean error, and its root-mean-square error in a change, were: Young's modulus 15% high and 31% (9 cases, and 4 with no value); index 31% high and 76% (10 cases, and 7 with no value); dielectric constant κ 4% low and 23% (13 cases, and 1 with no value). Over amorphous materials of all sorts, they were 1% high and 2% for 50 bond lengths, and 1% high and 13% for 53 coordination numbers. The index did no better than predicting no change. No formation energy or thermal conductivity was compared.", "properties": {"Young's modulus": {"bar": "missed, with an error in a change of 31%, against a bar of 22% and 143% for predicting no change", "least_change_taken_as_resolved": "37%"}, "dielectric constant κ": {"bar": "missed, with an error in a change of 23%, against a bar of 15% and 40% for predicting no change", "least_change_taken_as_resolved": "27%"}, "mean bond length": {"bar": "missed, with an error in a change of 2.7% among films, against a bar of 2% and 22% for predicting no change", "least_change_taken_as_resolved": "4%"}, "mean coordination number": {"bar": "missed, with an error in a change of 13% (15% among films), against a bar of 10% and 69% for predicting no change", "least_change_taken_as_resolved": "17%"}}, "failed": {"refractive index": "an error in a change of 76%, against a bar of 3.5% and 18% for predicting no change"}}, "atoms_in_the_cell": {"B": 71, "C": 8, "H": 20, "N": 13}, "density_g_per_cm3": 1.759, "youngs_modulus_gpa": 135.806, "mean_coordination": 4.587, "mean_bond_length_angstrom": 1.696, "formation_energy_ev_per_atom": -0.121, "pressure_gpa": -1.095, "bulk_modulus_gpa": 79.403, "shear_modulus_gpa": 55.89, "hse06_gap_between_levels_at_gamma_ev": 1.16, "failures": ["It gave no response to a field. Its ε∞ was very uneven or far too large, as a level in the gap can make it, and is left out."], "structure_from_the_learned_potential": {"cubic_cell_side_angstrom": 10.021, "positions_angstrom": {"B": [[9.61, 3.527, 6.774], [3.786, 4.136, 6.198], [0.562, 3.861, 5.431], [2.384, 3.046, 9.63], [2.499, 7.441, 8.71], [3.774, 2.154, 3.489], [3.675, 7.126, 5.781], [5.559, 5.776, 4.613], [3.075, 5.781, 8.455], [1.21, 8.545, 6.034], [0.838, 7.215, 4.896], [1.587, 6.749, 1.978], [3.846, 6.217, 4.089], [1.376, 2.527, 3.492], [4.474, 4.963, 9.335], [9.002, 0.898, 9.363], [1.656, 4.744, 9.1], [5.264, 8.706, 3.966], [1.133, 2.991, 6.935], [6.832, 9.929, 0.063], [0.923, 0.171, 2.488], [6.699, 5.496, 3.408], [3.56, 9.518, 7.427], [1.952, 4.264, 0.743], [0.795, 4.264, 3.746], [3.619, 3.872, 0.547], [5.501, 8.674, 1.669], [8.738, 6.682, 6.917], [0.656, 4.434, 7.786], [9.986, 6.171, 1.497], [2.386, 1.181, 5.407], [1.615, 1.562, 9.306], [9.94, 2.154, 1.361], [2.15, 0.37, 8.173], [1.188, 4.983, 2.173], [1.491, 1.352, 6.923], [3.605, 7.104, 2.496], [1.39, 7.888, 3.347], [5.29, 1.026, 1.794], [5.381, 3.349, 8.241], [0.623, 9.798, 7.374], [5.288, 4.921, 6.211], [8.355, 3.925, 2.459], [8.354, 8.663, 8.496], [2.143, 9.57, 4.902], [9.841, 5.12, 6.332], [6.632, 7.507, 1.993], [0.789, 0.283, 5.697], [9.528, 5.057, 2.825], [5.946, 3.193, 2.846], [4.396, 4.44, 4.551], [9.661, 7.831, 3.835], [3.973, 2.686, 7.339], [2.022, 6.195, 3.65], [5.015, 7.351, 4.824], [1.998, 8.634, 7.636], [3.426, 9.723, 2.8], [5.387, 3.312, 6.545], [1.218, 5.449, 5.174], [3.851, 5.761, 6.895], [2.935, 5.419, 5.346], [3.055, 5.501, 0.213], [3.257, 1.174, 6.972], [5.339, 6.613, 6.306], [0.152, 7.855, 2.13], [3.926, 3.348, 8.961], [7.513, 1.989, 1.186], [9.43, 6.227, 4.432], [2.486, 3.857, 7.826], [3.638, 9.991, 5.735], [8.905, 6.677, 2.777]], "C": [[9.179, 9.931, 8.118], [2.975, 7.931, 0.082], [2.948, 6.815, 1.107], [1.995, 9.379, 3.346], [0.153, 1.778, 9.867], [8.559, 5.926, 5.697], [4.345, 8.49, 2.648], [2.894, 8.524, 6.144]], "H": [[6.12, 7.178, 7.004], [4.688, 9.93, 5.098], [6.368, 3.022, 8.813], [4.013, 8.209, 9.839], [2.513, 8.867, 0.407], [4.288, 3.496, 1.418], [9.47, 6.885, 8.755], [4.549, 9.114, 7.953], [8.526, 0.383, 7.355], [8.566, 2.992, 6.94], [6.221, 9.428, 3.916], [6.592, 7.95, 9.355], [9.884, 0.625, 5.031], [5.946, 2.555, 5.816], [7.682, 5.278, 5.712], [9.616, 5.952, 0.39], [9.879, 2.735, 9.384], [9.029, 8.762, 4.211], [9.394, 9.605, 1.089], [5.52, 5.48, 9.609]], "N": [[6.235, 2.106, 1.901], [7.375, 6.645, 2.646], [4.089, 1.015, 2.611], [7.183, 8.769, 9.29], [0.12, 9.286, 1.686], [7.736, 1.013, 0.1], [8.79, 7.286, 8.108], [2.523, 2.123, 4.26], [8.63, 2.775, 1.665], [4.698, 3.279, 3.611], [0.779, 1.673, 2.464], [5.715, 9.898, 0.976], [7.003, 4.196, 2.935]]}}, "structure_relaxed_by_dft": {"cubic_cell_side_angstrom": 10.021, "positions_angstrom": {"B": [[9.596, 3.505, 6.749], [3.54, 4.159, 6.19], [0.292, 4.029, 5.345], [2.468, 2.93, 9.757], [2.44, 7.451, 8.721], [3.77, 2.126, 3.484], [3.645, 7.194, 5.808], [5.526, 5.746, 4.646], [2.949, 5.796, 8.453], [1.19, 8.591, 6.041], [0.794, 7.274, 4.916], [1.656, 6.667, 2.015], [3.855, 6.274, 4.13], [1.363, 2.441, 3.424], [4.453, 5.021, 9.191], [8.987, 0.946, 9.349], [1.631, 4.668, 9.158], [5.357, 8.637, 3.954], [1.079, 2.969, 7.166], [6.832, 9.958, 0.041], [0.996, 0.095, 2.428], [6.71, 5.461, 3.477], [3.533, 9.528, 7.449], [2.031, 4.201, 0.774], [0.618, 3.985, 3.668], [3.722, 3.858, 0.482], [5.532, 8.653, 1.643], [8.777, 6.695, 7.006], [0.572, 4.492, 7.861], [0.015, 6.117, 1.516], [2.361, 1.197, 5.415], [1.648, 1.492, 9.388], [9.954, 2.069, 1.372], [2.138, 0.361, 8.212], [1.224, 4.931, 2.181], [1.477, 1.368, 6.945], [3.68, 7.087, 2.482], [1.42, 7.864, 3.356], [5.318, 1.01, 1.821], [5.31, 3.74, 8.024], [0.601, 9.824, 7.375], [5.143, 4.908, 6.401], [8.408, 3.836, 2.55], [8.356, 8.694, 8.507], [2.143, 9.594, 4.897], [9.851, 5.185, 6.467], [6.656, 7.438, 1.915], [0.784, 0.315, 5.688], [9.593, 5.047, 2.845], [5.984, 3.165, 2.892], [4.407, 4.342, 4.605], [9.685, 7.882, 3.792], [3.973, 2.648, 7.337], [2.151, 6.246, 3.661], [5.024, 7.341, 4.871], [1.95, 8.66, 7.67], [3.467, 9.69, 2.799], [5.153, 3.276, 6.323], [1.076, 5.539, 5.214], [3.682, 5.777, 6.884], [2.812, 5.388, 5.174], [3.072, 5.476, 0.224], [3.228, 1.172, 7.003], [5.284, 6.588, 6.339], [0.203, 7.793, 2.095], [3.851, 3.368, 8.859], [7.528, 1.971, 1.219], [9.396, 6.346, 4.494], [2.484, 3.879, 7.734], [3.628, 0.006, 5.757], [8.909, 6.645, 2.817]], "C": [[9.177, 9.954, 8.129], [3.026, 7.924, 0.089], [3.012, 6.785, 1.11], [2.034, 9.341, 3.331], [0.164, 1.757, 9.886], [8.524, 6.019, 5.765], [4.414, 8.456, 2.67], [2.864, 8.563, 6.16]], "H": [[6.051, 7.084, 7.104], [4.688, 9.989, 5.187], [6.357, 3.41, 8.494], [4.073, 8.133, 9.816], [2.648, 8.892, 0.444], [4.541, 3.511, 1.238], [9.533, 6.955, 8.847], [4.531, 9.123, 7.953], [8.471, 0.388, 7.396], [8.568, 2.912, 6.884], [6.261, 9.428, 3.966], [6.562, 7.987, 9.317], [9.867, 0.667, 5.04], [5.906, 2.573, 5.739], [7.672, 5.34, 5.754], [9.643, 5.884, 0.413], [9.918, 2.77, 9.508], [9.086, 8.867, 4.073], [9.711, 9.487, 0.79], [5.452, 5.607, 9.504]], "N": [[6.261, 2.089, 1.943], [7.36, 6.61, 2.662], [4.105, 0.986, 2.618], [7.153, 8.808, 9.249], [0.232, 9.189, 1.585], [7.722, 1.056, 0.083], [8.845, 7.321, 8.189], [2.523, 2.142, 4.256], [8.667, 2.702, 1.739], [4.697, 3.261, 3.602], [0.825, 1.557, 2.411], [5.752, 9.886, 0.999], [7.065, 4.151, 3.035]]}}, "run_times": ["melt and quenches on learned NEPs in LAMMPS, and an anneal on PET-MAD-S 1.6, 6 runs (112 to 116 atoms): 3,487 to 6,749 s each on 4 vCPUs (AMD EPYC, Intel Xeon).", "r²SCAN+rVV10 relaxation in VASP, 5 runs (112 to 116 atoms): 681 to 1,850 s each on 16 vCPUs (AMD EPYC).", "r²SCAN response to a field in VASP, 3 runs (112 to 116 atoms): 1,116 to 2,007 s each on 16 vCPUs (AMD EPYC, Intel Xeon).", "r²SCAN+rVV10 force constants in VASP, 3 runs (112 to 116 atoms): 587 to 889 s each on 16 vCPUs (AMD EPYC, Intel Xeon).", "r²SCAN+rVV10 elastic constants in VASP, 4 runs (112 to 116 atoms): 803 to 1,708 s each on 16 vCPUs (AMD EPYC, Intel Xeon).", "HSE06 levels in VASP, 3 runs (112 to 116 atoms): 67 to 84 s each on 16 vCPUs (AMD EPYC).", "r²SCAN optical spectrum in VASP, 3 runs (112 to 116 atoms): 347 to 467 s each on 16 vCPUs (AMD EPYC).", "r²SCAN response to a field in VASP (again, by damped steps, as the Born charges had missed their sum rule) (112 atoms): 3,229 s on 16 vCPUs (Intel Xeon)."]}